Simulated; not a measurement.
{"formula": "KNaNb2O6", "space_group": "Pm", "property": "electric field gradients and quadrupole couplings", "method": {"name": "r²SCAN", "program": "dft", "known_error": "In our tests on 74 crystals, 83 quadrupole couplings of various elements lay typically 10% from the measured ones, and within 25% four times in five, though small ones can be far off."}, "notes": ["The gradients are for atoms at rest. Vzz is the tensor's principal value of largest size. A coupling is the size of eQVzz/h, for the isotope's tabulated quadrupole moment Q (Stone, IAEA, INDC(NDS)-0833, 2021). A site's number counts its element's sites in the structure's order.", "The remaining notes are on the crystal's structure and ground state.", "The gap in r²SCAN is typically 20 to 30% too narrow, by our tests."], "caution": "Some of these results are doubtful; see the notes after them.", "values": {"sites": {"K": {"Vzz_1e21_V_per_m2": -0.131, "asymmetry": 0.05, "isotope": "39K", "quadrupole_coupling_size_MHz": 0.191, "highest_NQR_line_MHz": 0.096}, "Na": {"Vzz_1e21_V_per_m2": 0.181, "asymmetry": 0.0, "Vzz_axis": "at 69° to its shortest bond (to O)", "isotope": "23Na", "quadrupole_coupling_size_MHz": 0.454, "highest_NQR_line_MHz": 0.227}, "Nb1": {"Vzz_1e21_V_per_m2": 3.75, "asymmetry": 0.94, "isotope": "93Nb", "quadrupole_coupling_size_MHz": 29.0, "highest_NQR_line_MHz": 4.47}, "Nb2": {"Vzz_1e21_V_per_m2": 4.16, "asymmetry": 0.19, "isotope": "93Nb", "quadrupole_coupling_size_MHz": 32.2, "highest_NQR_line_MHz": 5.34}, "O1": {"Vzz_1e21_V_per_m2": 2.44, "asymmetry": 0.12, "isotope": "17O", "quadrupole_coupling_size_MHz": 1.51, "highest_NQR_line_MHz": 0.451}, "O2": {"Vzz_1e21_V_per_m2": 2.34, "asymmetry": 0.2, "isotope": "17O", "quadrupole_coupling_size_MHz": 1.45, "highest_NQR_line_MHz": 0.431}, "O3": {"Vzz_1e21_V_per_m2": 1.65, "asymmetry": 0.33, "isotope": "17O", "quadrupole_coupling_size_MHz": 1.02, "highest_NQR_line_MHz": 0.301}, "O4": {"Vzz_1e21_V_per_m2": 1.84, "asymmetry": 0.12, "isotope": "17O", "quadrupole_coupling_size_MHz": 1.14, "highest_NQR_line_MHz": 0.34}, "O5": {"Vzz_1e21_V_per_m2": 0.85, "asymmetry": 0.07, "isotope": "17O", "quadrupole_coupling_size_MHz": 0.526, "highest_NQR_line_MHz": 0.158}, "O6": {"Vzz_1e21_V_per_m2": 1.1, "asymmetry": 0.35, "isotope": "17O", "quadrupole_coupling_size_MHz": 0.683, "highest_NQR_line_MHz": 0.2}}}, "structure": {"cell": {"a": 4.053, "b": 3.94, "c": 7.973, "beta": 90.42}, "sites": [["K", "1a", 0, 0, 0], ["Na", "1a", 0.0538, 0, 0.492], ["Nb", "1b", 0.5148, 0.5, 0.7421], ["Nb", "1b", 0.5183, 0.5, 0.248], ["O", "1a", 0.4718, 0, 0.2652], ["O", "1a", 0.4679, 0, 0.7565], ["O", "1b", 0.4635, 0.5, 0.5073], ["O", "1b", 0.481, 0.5, 0.0099], ["O", "1b", 0.9719, 0.5, 0.751], ["O", "1b", 0.9753, 0.5, 0.2636]], "relaxed_in": "r²SCAN", "starting_structure": "a calculated one from the Materials Project"}, "ground_state": {"method": "r²SCAN", "program": "dft", "energy_above_hull_meV_per_atom": 12, "magnetic_order": "none"}, "notes_on_the_results": {"notes": ["Where the asymmetry is near 1, Vzz's sign and axis say little."]}, "run_times": {"this_property": ["r²SCAN single point with electric field gradients (10 atoms, 294 k-points): 28 s on 4 vCPUs (AMD EPYC)."]}}